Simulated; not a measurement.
{"formula": "La3NiCu2", "space_group": "Pnma", "property": "Bader charges", "method": {"name": "r²SCAN, with Bader's analysis of the density", "program": "our DFT code", "known_error": "In our tests on over 100 crystals, our DFT code's and VASP's mean charges of an element differed by 0.01 e in the median, and by about 0.3 e at most, in perchlorates, where our DFT code's match a calculation with all the electrons."}, "notes": ["Sites are numbered by element in the order of the structure's list, and are given only where an element's atoms differ by 0.05 e or more.", "A Bader charge is not an oxidation state: in a salt it's usually smaller, and in an alloy it also counts how the atoms share the space.", "Our own script averages the atoms' charges, and gives any maximum of the density on a bond between two like atoms of a non-metal or metalloid to those atoms.", "Electrons between the atoms, as in an electride, count as an atom's unless the density has a maximum there."], "structure": {"cell": {"a": 12.647, "b": 4.386, "c": 10.611}, "sites": [["La", "4c", 0.0609, 0.25, 0.1227], ["La", "4c", 0.2324, 0.25, 0.8008], ["La", "4c", 0.3935, 0.25, 0.0685], ["Ni", "4c", 0.1206, 0.25, 0.3728], ["Cu", "4c", 0.2878, 0.25, 0.5022], ["Cu", "4c", 0.4789, 0.25, 0.8053]], "relaxed_in": "r²SCAN", "starting_structure": "a calculated one from the Alexandria database"}, "values": {"mean_charges_e": {"La": 1.1, "Ni": -1.0, "Cu": -1.15}, "charges_of_unlike_sites_e": {"Cu1": -1.26, "Cu2": -1.05}, "mean_basin_volumes_Å3": {"La": 26.1, "Ni": 19.0, "Cu": 24.9}}, "ground_state": {"method": "r²SCAN", "program": "our DFT code", "energy_above_hull_meV_per_atom": 36, "magnetic_order": "none"}, "run_times": {"this_property": ["Our DFT code, r²SCAN single point with Bader charges (24 atoms, 162 k-points): 92 s on 16 vCPUs (Intel Xeon)."]}}